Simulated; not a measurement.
{"film": "amorphous SiOₓ with x = 1.75", "guest": "Cr", "method": "Plane-wave PAW DFT in our DFT code, at Γ, in fixed periodic cells with one added atom of the guest. Many starts were proposed by a learned potential, and r²SCAN found every structure here, with a cutoff of 330 eV, coarse grids and a held total spin. Energies are single points at those structures, with a free spin and the program's search for lower electronic states, in r²SCAN, r²SCAN+rVV10 and PBEsol at 570 eV, and in HSE06 and DD-PBE0 at 510 eV. (The cutoffs are smooth, and the program's warnings quote their upper ends, 10% higher.) Another method may prefer another site, spin or path than r²SCAN's. DD-PBE0 is PBE0 with 1/ε∞ of exact exchange, here 0.43. A full shell with a wide gap was tested for a magnetic state only in r²SCAN. There is no spin–orbit coupling, and no thermal or zero-point term. A cell's highest filled and lowest empty Kohn–Sham levels are given where they lie at the guest, shifted for its images, which can put them outside the gap.", "cells": "The film is modelled by 5 periodic cells, with no surface, which were chosen from 12 for a low energy and a wide gap. Each was built from chosen groups, with no dangling bond, by Wooten, Winer and Weaire's bond switching on our own rough springs, at a chosen 2.2 g/cm³, so its chemistry is assumed, and a deposited film has more defects. The learned potential PET-MAD-S 1.6 then relaxed each, with or without a brief anneal, and kept whichever of 30 or more local disturbances lowered it, and r²SCAN+rVV10 relaxed it to zero stress. This record uses 2 of them.", "check_against_measurements": "We found no measured energy of solution or charge level to check these against. Ten ions' bonds in silica, two silicate glasses and As₂Se₃ were a mean of 3.7% from those in X-ray absorption, and mostly too long, which missed our mark of 3%. The measured ions have compensating charges nearby, which these lack, and six are in a glass of another composition.", "known_errors": "Cells scatter by a median 0.14 eV, and in 10 trials another seed's first search moved the stablest energy by a mean of 0.15 eV (each about 6% of a typical one), and at worst by 0.65 eV. In cells four times as large, 9 energies at charge +1 moved by a mean of 0.02 eV (about 1%), 16 at +2 by 0.10 eV (2%), and 10 at higher charges by 0.25 eV (5%), and at worst by 0.53 eV. About a tenth of charged sites have a potential that is centred away from the guest, and can be further off. VASP's r²SCAN, at the same structures, differed from 21 energies of solution by a mean of 0.04 eV (1.5%). A search twice as hard found a site over 0.1 eV lower for 16 of 81 charges, and ended that much higher for 3. Real films have rarer and deeper sites, and other defects, than a few small cells do, and their density may differ.", "film_alone": {"atoms_in_a_cell": {"Si": 40, "O": 70}, "density_g_per_cm3": 2.28, "r²SCAN_permittivity_at_Γ_as_a_median_of_three_cells": {"static": 4.16, "optical": 2.35}, "gap_at_Γ_eV": {"r²SCAN": 4.88, "r²SCAN+rVV10": 4.83, "PBEsol": 4.38, "HSE06": 5.78, "DD-PBE0": 8.06}}, "definitions": "An energy of solution is that of moving one atom from its own crystal (antiferromagnetic bcc Cr, relaxed in each semilocal method on a dense mesh), or from the vacuum, to the lowest site found in a cell. Any electrons go to or from the middle of that method's gap. A real contact sets another Fermi level, and each eV higher adds the charge × 1 eV, so a negative energy needn't mean that the metal dissolves. A charge is the whole cell's, and needn't be the guest's oxidation state. Its images are corrected by Kumagai and Oba's scheme. Charges from 0 to +3 were tried. A learned potential relaxed over 100 starts in a cell, in its voids and its bonds, and at each charge r²SCAN relaxed the lowest few and some others. In cell 1 r²SCAN also started from low sites found there for La. The guest replaces no atom, so a slow reaction with the film could end lower. A charge has values only if r²SCAN leaves no loose electron, hole or spin in the film in at least half of the cells, though the film's own bonds may take up or give a pair of electrons. A level under 0 or over the gap lies in a band. Two of the film's atoms count as bonded up to 0.33 Å over their covalent radii's sum, unless both are Si, Ge, B or P and they share two or more N, O or C neighbours. A bond is listed as broken or made only if their distance also changes by over 0.5 Å, and a metal's contacts with metals, Si or Ge aren't listed.", "stablest_charge_at_mid-gap": {"r²SCAN": "+1", "r²SCAN+rVV10": "+1", "PBEsol": "+1", "HSE06": "+1", "DD-PBE0": "+1"}, "its_mean_energy_of_solution_eV": {"from_its_crystal": {"r²SCAN": 2.28, "r²SCAN+rVV10": 2.22, "PBEsol": 3.32}, "from_the_free_atom": {"r²SCAN": -1.2, "r²SCAN+rVV10": -1.52, "PBEsol": -1.43, "HSE06": -1.02, "DD-PBE0": -1.14}}, "references'_moments_μB": {"the_free_atom": 6.0, "an_atom_of_its_crystal": {"r²SCAN": 2.4, "r²SCAN+rVV10": 2.4, "PBEsol": 0.0}}, "mean_charge_levels_over_the_valence_edge_eV": {"r²SCAN": {"+2/+1": 0.81, "+1/0": 2.63}, "r²SCAN+rVV10": {"+2/+1": 0.8, "+1/0": 2.63}, "PBEsol": {"+2/+1": 0.72, "+1/0": 2.25}, "HSE06": {"+2/+1": 1.44, "+1/0": 3.22}, "DD-PBE0": {"+2/+1": 2.87, "+1/0": 4.56}}, "methods_agree_on": {"the_stablest_charge": true, "the_sign_from_its_crystal": true, "the_sign_from_the_free_atom": true}, "by_charge": {"0": {"mean_from_its_crystal_eV": {"r²SCAN": 2.47, "r²SCAN+rVV10": 2.44, "PBEsol": 3.38}, "mean_from_the_free_atom_eV": {"r²SCAN": -1.02, "r²SCAN+rVV10": -1.31, "PBEsol": -1.37, "HSE06": -0.69, "DD-PBE0": -0.6}, "r²SCAN_lowest_sites": {"cell 1": {"from_its_crystal_eV": 3.02, "film's_bonds_changed": {"broken": {"Si–O": 1}}, "neighbours_Å": "O 1.88, O 2.02, O 2.03, O 2.14", "cell's_moment_μB": 4.0, "guest's_Hirshfeld_moment_μB": 3.66, "highest_filled_level": {"over_the_film's_valence_edge_eV": 1.38, "share_on_the_guest": 0.72}, "lowest_empty_level": {"over_the_film's_valence_edge_eV": 4.1, "share_on_the_guest": 0.7}, "atoms_within_3.6_Å_of_the_guest_xyz": "O -1.61 0.25 0.94; O 1.99 -0.21 -0.27; O 0.46 -1.79 0.84; O -0.17 2.00 -0.75; Si 2.06 -2.01 -0.04; Si -1.60 0.11 2.52; O 1.27 -2.25 -1.51; Si 1.02 2.94 -0.04; O 0.91 2.66 1.54; O -2.58 1.22 -1.51; Si 3.06 0.90 -0.81; Si -1.66 2.51 -1.33; Si -0.10 -2.44 2.24; O -0.85 -1.25 3.04; O 2.46 2.39 -0.45; O -0.75 1.31 3.23; O -2.73 -2.03 -1.13"}, "cell 2": {"from_its_crystal_eV": 1.92, "film's_bonds_changed": {"broken": {"Si–Si": 1, "Si–O": 1}, "made": {"Si–O": 1}}, "neighbours_Å": "O 2.21, Si 2.46, Si 2.46", "cell's_moment_μB": 4.0, "guest's_Hirshfeld_moment_μB": 4.03, "highest_filled_level": {"over_the_film's_valence_edge_eV": 1.43, "share_on_the_guest": 0.22}, "lowest_empty_level": {"over_the_film's_valence_edge_eV": 3.46, "share_on_the_guest": 0.48}, "atoms_within_3.6_Å_of_the_guest_xyz": "O 0.95 1.94 0.48; Si -1.44 -1.28 -1.52; Si -1.90 1.09 1.13; Si -0.14 2.48 1.64; O -0.62 -0.91 -2.90; O -2.92 -0.59 -1.69; Si 2.46 2.54 0.12; O -2.97 1.93 0.16"}}}, "+1": {"mean_from_its_crystal_eV": {"r²SCAN": 2.28, "r²SCAN+rVV10": 2.22, "PBEsol": 3.32}, "mean_from_the_free_atom_eV": {"r²SCAN": -1.2, "r²SCAN+rVV10": -1.52, "PBEsol": -1.43, "HSE06": -1.02, "DD-PBE0": -1.14}, "r²SCAN_lowest_sites": {"cell 1": {"from_its_crystal_eV": 2.25, "charge_correction_in_that_eV": 0.39, "film's_bonds_changed": "none", "neighbours_Å": "O 2.13, O 2.18, O 2.41, O 2.55", "cell's_moment_μB": 5.0, "guest's_Hirshfeld_moment_μB": 4.47, "highest_filled_level": {"over_the_film's_valence_edge_eV": 1.24, "share_on_the_guest": 0.85}, "atoms_within_3.6_Å_of_the_guest_xyz": "O -1.43 1.39 0.76; O 2.15 -0.31 -0.17; O -0.03 -2.41 0.17; O -0.53 -1.43 -2.05; Si 2.85 0.19 1.26; Si -0.67 2.46 1.82; Si -2.59 1.76 -0.39; O -3.04 0.29 -0.91; Si -0.26 -2.89 -1.39; O 2.47 1.74 1.50; Si -0.12 -3.01 1.69; Si 1.46 2.96 1.03; O -0.93 -2.01 2.67; Si 3.13 -0.30 -1.55; O -1.81 2.57 -1.56; O 2.42 -0.82 2.45; O -0.99 0.82 -3.32; O 1.53 3.20 -0.57"}, "cell 2": {"from_its_crystal_eV": 2.32, "charge_correction_in_that_eV": 0.39, "film's_bonds_changed": "none", "neighbours_Å": "O 2.14, O 2.14", "cell's_moment_μB": 5.0, "guest's_Hirshfeld_moment_μB": 4.57, "highest_filled_level": {"over_the_film's_valence_edge_eV": 0.25, "share_on_the_guest": 0.82}, "atoms_within_3.6_Å_of_the_guest_xyz": "O -1.25 1.03 -1.39; O 0.94 -0.87 1.71; Si -1.71 2.32 -0.34; Si -0.09 -1.74 2.76; O 3.00 0.66 1.10; O -1.86 0.78 2.58; Si 2.39 -0.25 2.30; O -1.95 -2.73 -0.60; Si -1.79 0.36 -2.88; O 0.56 -3.34 -0.42; O -0.78 -2.83 1.78; O -1.72 -1.26 -2.71; Si -2.88 1.48 1.54"}}}, "+2": {"mean_from_its_crystal_eV": {"r²SCAN": 3.92, "r²SCAN+rVV10": 3.84, "PBEsol": 4.79}, "mean_from_the_free_atom_eV": {"r²SCAN": 0.43, "r²SCAN+rVV10": 0.09, "PBEsol": 0.04, "HSE06": 0.42, "DD-PBE0": 0.02}, "r²SCAN_lowest_sites": {"cell 1": {"from_its_crystal_eV": 3.92, "charge_correction_in_that_eV": 1.54, "film's_bonds_changed": "none", "neighbours_Å": "O 2.00, O 2.01, O 2.06, O 2.11", "cell's_moment_μB": 4.0, "guest's_Hirshfeld_moment_μB": 3.69, "lowest_empty_level": {"over_the_film's_valence_edge_eV": 0.6, "share_on_the_guest": 0.75}, "atoms_within_3.6_Å_of_the_guest_xyz": "O -1.31 1.06 -1.08; O 1.00 -1.32 1.13; O 1.47 1.44 0.14; O -0.15 -1.85 -1.01; Si 0.71 -2.70 0.18; Si -0.70 1.24 -2.69; O 0.76 1.89 -2.37; O -0.91 1.50 2.60; O -0.56 -0.31 -3.11; Si 2.33 1.44 1.61; Si -2.47 2.01 -0.30; Si 1.72 2.44 -1.19; Si 2.25 -0.80 2.16; Si -0.49 -1.88 -2.70"}, "cell 2": {"from_its_crystal_eV": 3.92, "charge_correction_in_that_eV": 1.51, "film's_bonds_changed": "none", "neighbours_Å": "O 2.01, O 2.01, O 2.13, O 2.19, O 2.46", "cell's_moment_μB": 4.0, "guest's_Hirshfeld_moment_μB": 3.65, "lowest_empty_level": {"over_the_film's_valence_edge_eV": 0.31, "share_on_the_guest": 0.77}, "atoms_within_3.6_Å_of_the_guest_xyz": "O 0.21 -1.55 -1.26; O 0.14 1.92 0.57; O 0.00 -1.10 1.82; O -1.21 1.24 -1.34; O -2.20 0.00 1.09; Si -1.16 2.53 -0.30; Si -1.69 -1.30 1.96; Si 1.89 -1.70 -1.58; O 1.67 1.46 -2.20; Si -1.23 -2.21 -1.85; Si 1.39 2.66 1.39; O -1.98 -0.93 -2.50; Si -1.71 0.64 -2.83; O 1.83 1.57 2.45; O 2.44 -2.44 -0.27; Si 2.89 0.40 -1.88; O -1.96 -2.89 -0.59; Si -2.78 1.42 1.74; O -2.47 2.54 0.61"}}}}, "charges_with_no_value": {"+3": "In r²SCAN a hole lies in the film, or in a new bond between its anions, in most or all of the cells."}, "run_times": ["the guest's starting places, by geometry alone, 2 runs: 12 to 17 s each on 4 vCPUs (AMD EPYC 9755).", "relaxations with a learned potential, and not DFT, 16 runs (111 atoms): 3 to 17 s each on one shared H100.", "relaxations at each charge, in r²SCAN at the searches' cutoff, in our DFT code, 2 runs (111 atoms): 182 to 194 s each on one H100.", "relaxations at each charge, in r²SCAN at the searches' cutoff, in our DFT code, 3 runs (111 atoms): 256 to 497 s each on 4 vCPUs (AMD EPYC 9755).", "single points in r²SCAN, then r²SCAN+rVV10, then PBEsol, with the search for lower states, in our DFT code, 8 runs (110 to 111 atoms): 52 to 304 s each on 8 vCPUs (AMD EPYC, AMD EPYC 9755).", "single points in HSE06, then DD-PBE0, with the search for lower states, in our DFT code, 2 runs (110 atoms): 16 to 18 s each on one H200.", "relaxations of the film with the guest taken out, in r²SCAN at the searches' cutoff, in our DFT code, 2 runs (110 atoms): 233 to 242 s each on 4 vCPUs (AMD EPYC 9755).", "single points in HSE06, then DD-PBE0, with the search for lower states, in our DFT code, 6 runs (111 atoms): 29 to 45 s each on one H100.", "single points in r²SCAN, with the search for lower states, in our DFT code (110 atoms): 59 s on 8 vCPUs (AMD EPYC 9755).", "the free atom in r²SCAN, in our DFT code (1 atoms): 26 s on 8 vCPUs (AMD EPYC).", "the free atom in r²SCAN+rVV10, in our DFT code (1 atoms): 35 s on 8 vCPUs (AMD EPYC).", "the free atom in PBEsol, in our DFT code (1 atoms): 19 s on 8 vCPUs (AMD EPYC).", "the free atom in HSE06, in our DFT code (1 atoms): 29 s on 8 vCPUs (AMD EPYC).", "the free atom in DD-PBE0, in our DFT code (1 atoms): 82 s on 8 vCPUs (AMD EPYC 9755).", "the guest's own crystal, relaxed in r²SCAN, in our DFT code (2 atoms): 11 s on 8 vCPUs (AMD EPYC).", "the guest's own crystal, relaxed in r²SCAN+rVV10, in our DFT code (2 atoms): 11 s on 8 vCPUs (AMD EPYC).", "the guest's own crystal, relaxed in PBEsol, in our DFT code (2 atoms): 16 s on 8 vCPUs (AMD EPYC)."]}